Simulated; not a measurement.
{"formula": "MgPd6Pt", "space_group": "Fm-3m", "property": "relaxed structure and formation energy", "method": {"name": "r²SCAN", "program": "dft", "known_error": "On alloys and other crystals with few anions or none in our tests, it missed measured formation enthalpies by 0.05 eV per atom and volumes by 1.5% on average. Its competing phases and elements may have used one too. Put on one zero, their energies agreed within 0.13 meV per atom in nine of ten, but about one magnetic run in fifty ended in another state."}, "notes": ["A learned potential took the relaxation's first steps, and DFT finished it. No distortion of lower symmetry was looked for, except any that an order of spins or orbitals brings, so the crystal may be unstable against one.", "The values with spin–orbit coupling rest on a further run, with no atom moved. All the others leave it out.", "The hull is built from a list of measured and predicted phases of these elements, in the same method. Most of those were relaxed by a learned potential and then loosely by DFT, which in a few left the potential's cell as it was.", "In our tests the cohesive energies of 22 transition metals missed by 0.4 eV per atom on average, and a compound carries its elements' errors in proportion.", "The states at the Fermi level are averaged over about 0.1 eV.", "The formation energy is relative to hcp Mg, fcc Pd (ferromagnetic in r²SCAN, unlike the real metal; the moments lower that metal by about 10 meV per Pd atom) and fcc Pt.", "Our list of phases has no other structure of this formula, so none was compared."], "values": {"formation_energy_eV_per_atom": -0.291, "energy_above_hull_meV_per_atom": 0, "cohesive_energy_eV_per_atom": 4.29, "band_gap_eV": 0.0, "states_at_fermi_level_per_eV_per_atom": 1.35, "unenhanced_sommerfeld_coefficient_mJ_per_K2_per_mol_of_atoms": 3.19, "density_g_per_cm3": 11.89, "volume_Å3_per_atom": 14.97, "magnetic_order": "none", "formation_energy_with_spin_orbit_eV_per_atom": -0.292, "band_gap_with_spin_orbit_eV": 0.0, "states_at_fermi_level_with_spin_orbit_per_eV_per_atom": 1.26, "dimensions_of_bonding": 3, "is_polar": false, "nearest_neighbours_Å": {"Mg–Pd": 2.77, "Pd–Pt": 2.77}, "neighbours": {"Mg": "12 Pd at 2.77 Å [cuboctahedron]", "Pd": "2 Mg at 2.77 Å, 8 Pd at 2.77 Å and 2 Pt at 2.77 Å [cuboctahedron]", "Pt": "12 Pd at 2.77 Å [cuboctahedron]"}, "shortest_distances_of_other_pairs_Å": {"Mg–Pt": 3.91}, "lowest_mixture_of_other_formulas": [{"formula": "MgPd7", "space_group": "Fm-3m", "share_of_atoms": 0.667, "formation_energy_eV_per_atom": -0.263, "structure_is_by_analogy": true}, {"formula": "MgPt3", "space_group": "Pm-3m", "share_of_atoms": 0.167, "formation_energy_eV_per_atom": -0.625, "structure_is_from": "the Materials Project"}, {"formula": "Pd", "share_of_atoms": 0.167}], "energy_above_that_mixture_meV_per_atom": -11}, "structure": {"cell": {"a": 7.825}, "sites": [["Mg", "4a", 0, 0, 0], ["Pd", "24d", 0, 0.25, 0.25], ["Pt", "4b", 0.5, 0.5, 0.5]], "relaxed_in": "r²SCAN", "before_relaxation": {"source": "a guess, made by putting other elements into another crystal's structure, and relaxing or resizing it with learned potentials", "space_group": "Fm-3m", "cell": {"a": 7.83}, "sites": [["Mg", "4a", 0, 0, 0], ["Pd", "24d", 0, 0.25, 0.25], ["Pt", "4b", 0.5, 0.5, 0.5]]}}, "notes_on_the_results": {"notes": ["The relaxed crystal is itself among the listed phases, one built by analogy with a form of LiPd₆Pt.", "No lower state came from starting with parallel or opposed spins."]}, "run_times": {"relaxation_and_ground_state": ["The learned potential PET-MAD, first guess at the structure, which DFT may not use (8 atoms): 14 s on 4 vCPUs (AMD EPYC).", "r²SCAN single point, 13 runs (8 atoms): from 6 s (432 k-points, light settings) to 24 s (7×7×7 k-mesh, spin-polarised, light settings) on 4 vCPUs (AMD EPYC), summing to 2.9 min.", "r²SCAN single point, 4 runs (16 atoms, 216 k-points, spin-polarised, light settings): 16 to 30 s each on 16 vCPUs (AMD EPYC), summing to 1.7 min.", "r²SCAN relaxation (8 atoms, 7×7×7 k-mesh, 5 steps): 12 s on 4 vCPUs (AMD EPYC).", "r²SCAN single point with band energies (8 atoms, 7×7×7 k-mesh, bands at 72 k-points): 11 s on 4 vCPUs (AMD EPYC).", "r²SCAN single point with density of states (8 atoms, 6×6×6 k-mesh, 12×12×12 k-mesh for the density of states): 9 s on 4 vCPUs (AMD EPYC).", "r²SCAN+SOC single point with density of states (8 atoms, 6×6×6 k-mesh, 12×12×12 k-mesh for the density of states): 11 s on 16 vCPUs (AMD EPYC).", "Together these used 44 vCPU-minutes."]}}